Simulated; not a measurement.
{"formula": "Mg3WN4", "space_group": "Pmn2_1", "property": "point defect", "of": {"defect": "interstitial N"}, "method": {"name": "DD-RSH-CAM supercell at one k-point, with the atoms held where r²SCAN left them after a search in PBEsol, and corrected for its size", "program": "VASP 6.6.1, with our DFT code for the band gap and the permittivities, and pydefect 0.10.1 for the correction", "known_error": "This sort of defect wasn't checked systematically, but donors' levels deeper than 0.1 eV were 0.4 eV from measured ones on average, and anion vacancies' 0.2 eV."}, "notes": ["Charges from +3 to −3 were calculated, in a supercell of 64 atoms whose images lie 10.3 Å apart. There, at one mean-value k-point, away from Γ, VASP relaxed 24 defect structures with PBEsol, and then, with r²SCAN, the best at each charge that the defect held. A relaxation stops, often at its first step in the second functional, once it is predicted to gain under 4 meV more in the first or 8 meV in the second, and that gain is counted. One that runs out of steps may have up to 50 meV left. The size correction (after Kumagai and Oba) uses a static permittivity of 8.0 to 9.9 by axis.", "Each charge's spin was chosen at a k-point that splits degenerate levels, and in PBEsol unless another came close there, so a higher one may be the true one. Only its likeliest places were calculated, so a lower one may have been missed. Only the nearest neighbours are listed, so longer bonds may be left out.", "The remaining notes are on the crystal's structure and ground state.", "The gap in r²SCAN is typically 20 to 30% too narrow, by our tests."], "caution": "Some of these results are doubtful; see the notes after them.", "values": {"host_band_gap_eV": 5.57, "stable_charges": [3, 2, 1, 0, -1, -3], "further_charges_may_be_stable": true, "transition_levels": [{"charges": "+3/+2", "above_valence_band_eV": 0.23, "below_conduction_band_eV": 5.35}, {"charges": "+2/+1", "above_valence_band_eV": 0.9, "below_conduction_band_eV": 4.67}, {"charges": "+1/0", "above_valence_band_eV": 1.84, "below_conduction_band_eV": 3.73}, {"charges": "0/-1", "above_valence_band_eV": 3.58, "below_conduction_band_eV": 1.99}, {"charges": "-1/-3", "above_valence_band_eV": 4.76, "below_conduction_band_eV": 0.81}]}, "structure": {"cell": {"a": 6.734, "b": 5.821, "c": 5.243}, "sites": [["Mg", "2a", 0, 0.1622, 0], ["Mg", "4b", 0.2477, 0.3312, 0.4994], ["W", "2a", 0, 0.8295, 0.4911], ["N", "2a", 0, 0.1361, 0.5978], ["N", "2a", 0, 0.8271, 0.1378], ["N", "4b", 0.2308, 0.6772, 0.5986]], "relaxed_in": "r²SCAN", "starting_structure": "a calculated one from the Open Quantum Materials Database"}, "ground_state": {"method": "r²SCAN", "program": "our DFT code", "energy_above_hull_meV_per_atom": 0, "magnetic_order": "none"}, "notes_on_the_results": {"notes": ["VASP then ran DD-RSH-CAM on seven of the defect's structures and on the perfect cell, with the atoms held. Those are the states that were stable in r²SCAN or might become so, and the hybrid hasn't tested any other charge. The valence-band top is the perfect cell's highest level, moved by r²SCAN's step from its k-point to the true top, and the gap of 5.6 eV is DD-RSH-CAM's by our DFT code. These values leave out spin–orbit coupling, which narrows the ground state's gap by 0.06 eV. DD-RSH-CAM's share of exact exchange falls from 100% at short range to 22% at long range, which is the inverse of the crystal's electronic permittivity, and is half way between at 0.4 Å. Where a band edge is made of d levels whose shell isn't full, DD-RSH-CAM's gap can be far too wide: by 1 to 3 eV in the monoxides from MnO to NiO (Liu et al., 2020, J. Phys.: Condens. Matter 32, 015502). In our tests it is 0.7 eV too wide in TiO₂, whose shell is empty, and in LiCoO₂, whose cobalt has no moment, it is 6.5 eV where HSE06 gives 4.2.", "As the Fermi level rises through the gap, the defect's charge goes from +3 to +2, then +1, then 0, then −1, then −3. (+3/+2) lies 0.23 eV above the valence-band top and 5.35 eV below the conduction-band bottom. (+2/+1) lies 0.90 eV above the valence-band top and 4.67 eV below the conduction-band bottom. (+1/0) lies 1.84 eV above the valence-band top and 3.73 eV below the conduction-band bottom. (0/−1) lies 3.58 eV above the valence-band top and 1.99 eV below the conduction-band bottom. (−1/−3) lies 4.76 eV above the valence-band top and 0.81 eV below the conduction-band bottom. It takes more than one electron at once (negative U), and there the charge −2 lies 0.26 eV higher.", "Counting from the valence-band top, the study from r²SCAN's energies, in HSE06's gap of 4.8 eV, has (+3/+2) at 0.08 eV; (+2/+1) at 0.55 eV; (+1/0) at 1.34 eV; (0/−1) at 2.88 eV; (−1/−3) at 4.07 eV. That puts (+3/+2) 4.75 eV, (+2/+1) 4.28 eV, (+1/0) 3.49 eV, (0/−1) 1.94 eV and (−1/−3) 0.75 eV below HSE06's conduction-band bottom.", "At a charge of −3, it has 5 Mg at 2.10 to 2.14 Å, 1 W at 2.15 Å and 2 N at 2.45 Å. At a charge of −1, it has 1 N at 1.52 Å. At a charge of 0, with one unpaired electron and 80% of the atoms' spin on two N, it has 1 N at 1.40 Å. At a charge of +1, it has 1 N at 1.26 Å. At a charge of +2, with one unpaired electron and 76% of the atoms' spin on two N, it has 1 N at 1.22 Å.", "At a charge of +3, DD-RSH-CAM leaves a force of 4.4 eV/Å, net of any in the perfect cell, on an atom, so that state might gain up to some tenths of an eV by relaxing.", "That near the valence-band top, and at so high a charge, (+3/+2) may not lie in the gap at all, given the error of the correction for the cell's size. The search stops at a charge of +3, though the defect has more electrons to lose. So a level may be missing where the Fermi level is low."]}, "run_times": {"this_property": ["Our DFT code, r²SCAN DFPT permittivity and Born charges with their ground state (16 atoms, 48 k-points, further k-points of its own for the field's response): 14 s on 4 vCPUs (AMD EPYC 9R45).", "Our DFT code, RPA@r²SCAN dielectric matrix at one q-point with its ground state (16 atoms, 2 k-points, 857 empty bands, 150 eV screening cutoff): 13 s on 16 vCPUs (Intel Xeon).", "Our DFT code, DD-RSH-CAM single point (16 atoms, 36 k-points): 46 s on 16 vCPUs (AMD EPYC).", "Our DFT code, DD-RSH-CAM's screened stand-in single point with band energies (16 atoms, 36 k-points, bands at 8 k-points): 77 s on 16 vCPUs (AMD EPYC).", "Our DFT code, r²SCAN single point (16 atoms, 48 k-points): 9 s on 4 vCPUs (Intel Xeon 6975P-C).", "Our DFT code, HSE06 single point with band energies (16 atoms, 36 k-points, bands at 8 k-points): 68 s on 16 vCPUs (AMD EPYC).", "Our DFT code, r²SCAN single point with band energies (16 atoms, 108 k-points, bands at 4 k-points): 16 s on 4 vCPUs (Intel Xeon 6975P-C).", "Our DFT code, r²SCAN DFPT Γ-point phonons, permittivity and Born charges with their ground state (16 atoms, 48 k-points, further k-points of its own for the field's response): 95 s on 4 vCPUs (Intel Xeon Platinum 8488C).", "pydefect, finite-size charge corrections, 34 runs: 2 to 3 s each on 4 vCPUs, summing to 72 s.", "Its runs, timed or not, include those on the perfect crystal, and the semilocal search for the defect's structures."]}}